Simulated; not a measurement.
{"formula": "SrTi3(BO3)4", "space_group": "C2", "property": "electronic permittivity and Born charges", "method": {"name": "HSE06 perturbation theory, with the ions held, on the structure from r²SCAN+U (U = 1.4 eV on Ti), in its magnetic order", "program": "dft", "known_error": "In our tests of HSE06 on 15 magnetic insulators, beside four in which it gave no value or didn't finish, the electronic permittivity was typically 6% from the measured one, and no crystal's mean error was much over 10%, except in two compounds of Eu, whose values were 20 and 51% too high."}, "notes": ["The indices and the reflectance, at normal incidence, hold well below the gap and above the vibrations, and the polarisability is by Clausius and Mossotti's relation. A single permittivity is a mean over directions, and the single index and the reflectance follow from the mean electronic permittivity. The principal indices are listed lowest first, and the birefringence is their spread.", "Tensors have x along a and y in the plane of a and b, and a Born tensor is that of the atom at its site's listed position, with a row for each direction of the field. An element's sites are numbered in the structure's order.", "The structure's stability wasn't tested in HSE06.", "The remaining notes are on the crystal's structure and ground state.", "r²SCAN+U can choose the wrong magnetic order, or give one to a crystal that really has none.", "A U can give moments to a compound with one d electron that really has none, as it does the metal SrVO₃, and VO₂, whose ions really pair.", "With a U, an order of the d orbitals can distort a crystal far more than it really does."], "caution": "Some of these results are doubtful; see the notes after them.", "structure": {"cell": {"a": 7.695, "b": 9.563, "c": 6.2, "beta": 112.9}, "sites": [["Sr", "2a", 0, 0, 0], ["Ti", "2a", 0, 0.438, 0], ["Ti", "4c", 0.226, 0.7671, 0.5553], ["B", "2b", 0, 0.0463, 0.5], ["B", "2b", 0, 0.4902, 0.5], ["B", "4c", 0.2194, 0.7152, 0.0607], ["O", "2b", 0, 0.6319, 0.5], ["O", "2b", 0, 0.9011, 0.5], ["O", "4c", 0.0602, 0.4176, 0.3464], ["O", "4c", 0.096, 0.1143, 0.3881], ["O", "4c", 0.1761, 0.7917, 0.2141], ["O", "4c", 0.1886, 0.5717, 0.0341], ["O", "4c", 0.1962, 0.2786, 0.0763]], "relaxed_in": "r²SCAN+U (U = 1.4 eV on Ti)", "starting_structure": "a calculated one from the Alexandria database"}, "values": {"electronic_permittivity": 3.81, "refractive_index": 1.95, "principal_refractive_indices": [1.902, 1.959, 1.991], "birefringence": 0.089, "reflectance_below_the_gap": 0.104, "electronic_polarisability_Å3_per_formula_unit": 24.2, "electronic_permittivity_tensor": [[3.63, 0, -0.04], [0, 3.96, 0], [-0.04, 0, 3.83]], "born_charges_e": [{"site": "Sr", "mean": 2.62, "tensor": [[2.61, 0, 0.05], [0, 2.65, 0], [0.07, 0, 2.6]]}, {"site": "Ti1", "mean": 5.68, "tensor": [[5.47, 0, 0.24], [0, 5.85, 0], [0.56, 0, 5.71]]}, {"site": "Ti2", "mean": 3.7, "tensor": [[3.98, -0.57, 0.22], [-0.48, 3.6, -0.09], [0.25, -0.09, 3.51]]}, {"site": "B1", "mean": 2.55, "tensor": [[2.71, 0, -1.09], [0, 3.43, 0], [-0.8, 0, 1.5]]}, {"site": "B2", "mean": 2.65, "tensor": [[2.06, 0, -1.35], [0, 3.35, 0], [-1.87, 0, 2.54]]}, {"site": "B3", "mean": 2.68, "tensor": [[2.32, 1.01, -1.03], [0.55, 3.52, 0.06], [-1.14, 0.58, 2.2]]}, {"site": "O1", "mean": -2.1, "tensor": [[-2.13, 0, -0.12], [0, -3.1, 0], [-0.21, 0, -1.07]]}, {"site": "O2", "mean": -2.17, "tensor": [[-2.18, 0, -0.09], [0, -3.23, 0], [-0.08, 0, -1.12]]}, {"site": "O3", "mean": -2.2, "tensor": [[-1.86, 0.64, 0.79], [0.85, -1.89, -0.19], [0.6, -0.09, -2.87]]}, {"site": "O4", "mean": -2.16, "tensor": [[-2.46, -1.15, 0.31], [-1.1, -2.42, -0.04], [0.26, 0.09, -1.59]]}, {"site": "O5", "mean": -2.05, "tensor": [[-1.52, 0.17, 0.48], [0.4, -1.75, -0.3], [0.69, -0.33, -2.89]]}, {"site": "O6", "mean": -2.3, "tensor": [[-2.42, -1.34, -0.1], [-1.41, -3.39, -0.27], [-0.16, -0.43, -1.1]]}, {"site": "O7", "mean": -2.26, "tensor": [[-2.31, 1.01, 0.51], [0.92, -2.14, -0.06], [0.66, -0.28, -2.34]]}]}, "ground_state": {"method": "r²SCAN+U", "program": "dft", "energy_above_hull_meV_per_atom": 14, "magnetic_order": "antiferromagnetic", "kind_of_order_is_decided_in_this_method": false}, "notes_on_the_results": {"notes": ["Where the gap without exact exchange is narrow or closed, as it is here, HSE06's electronic permittivity can be far off.", "The remaining notes are on the crystal's structure and ground state.", "The crystal's relaxation began in space group R32 with 20 atoms in the primitive cell, and didn't keep that symmetry.", "Against the structure on which the magnetic orders were first compared, the lowest one's relaxation strains the crystal by up to 1.5% and shifts atoms by up to 0.10 Å."]}, "run_times": {"this_property": ["HSE06 single point (40 atoms, 24 k-points, spin-polarised): 42 min on 16 vCPUs (Intel Xeon).", "HSE06 DFPT permittivity and Born charges with their ground state (40 atoms, 24 k-points, further k-points of its own for the field's response, spin-polarised): 24 min on 32 vCPUs (Intel Xeon).", "Together these used 24 vCPU-hours."]}}